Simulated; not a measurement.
{"material": "amorphous Si₅₇Y₂₇Al₁₆ oxide", "nominal_atomic_percent": {"Al": 5.75, "O": 64.09, "Si": 20.47, "Y": 9.69}, "how_its_cells_were_made": "The learned potential PET-MAD-S 1.6 cooled 6 melts of about 103 atoms (starting temperature 4000 to 4200 K) at 87 to 91 K/ps, with its pressure corrected to DFT's, to 45% of their starting temperature, and then to 300 K in a few ps. VASP, in r²SCAN+rVV10 without spin, then relaxed each glass's atoms and volume at 0 K. Springs kept the hot anions from pairing. So fast a quench leaves more disorder than a real glass has, and the composition may really crystallise or unmix.", "cell": "Number 3 of 6. One cell's values scatter about the glass's.", "atoms_in_the_cell": {"Al": 6, "O": 66, "Si": 21, "Y": 10}, "structure": {"method": "A learned potential's quench, last relaxed in r²SCAN+rVV10 by our DFT code.", "cubic_cell_side_angstrom": 11.07, "positions_angstrom": {"Al": [[9.43, 0.56, 2.61], [8.26, 2.85, 2.78], [9.98, 2.52, 7.63], [1.67, 8.98, 6.61], [1.55, 4.79, 0.23], [0.24, 7.2, 0.56]], "O": [[0.94, 6.09, 5.88], [8.46, 3.03, 6.86], [4.95, 10.41, 10.62], [7.92, 3.6, 4.3], [5.6, 1.16, 7.88], [1.72, 10.98, 3.85], [0.43, 8.5, 10.47], [5.63, 9.77, 7.73], [3.43, 4.2, 3.31], [3.5, 10.83, 1.85], [4.76, 3.42, 5.46], [8.47, 8.85, 3.29], [1.34, 3.38, 10.13], [0.24, 3.52, 7.2], [7.75, 2.62, 1.01], [8.01, 0.33, 8.23], [9.4, 2.41, 9.32], [9.26, 4.36, 2.06], [5.65, 2.64, 10.42], [9.17, 10.7, 1.14], [3.24, 4.19, 0.67], [3.68, 1.67, 3.78], [10.14, 6.92, 4.16], [4.39, 6.12, 2.02], [10.7, 0.96, 6.93], [5.42, 3.9, 8.01], [9.8, 7.3, 8.79], [3.35, 8.19, 3.06], [5.56, 8.29, 4.84], [4.23, 10.31, 4.29], [5.59, 1.13, 1.48], [8.33, 9.15, 9.94], [5.98, 9.69, 1.87], [10.08, 10.99, 4.15], [7.67, 4.64, 9.9], [0.33, 1.22, 0.44], [1.76, 6.7, 1.42], [2.97, 1.45, 10.14], [0.18, 8.97, 3.05], [6.84, 5.03, 6.18], [2.07, 10.39, 7.56], [1.18, 7.93, 7.93], [3.76, 7.83, 0.25], [9.41, 5.25, 5.92], [7.29, 6.78, 0.4], [7.11, 6.99, 8.86], [10.07, 2.22, 2.8], [4.51, 5.93, 6.47], [7.19, 10.91, 5.9], [2.76, 4.13, 7.65], [5.19, 5.78, 10.16], [3.05, 8.35, 5.75], [4.08, 7.65, 8.61], [5.57, 3.73, 1.81], [9.86, 7.55, 1.52], [2.2, 1.69, 7.25], [10.49, 9.8, 8.38], [0.02, 5.66, 10.83], [7.82, 1.05, 3.18], [2.66, 5.82, 9.82], [8.08, 8.59, 7.21], [0.35, 9.51, 5.64], [0.68, 0.9, 9.18], [2.1, 3.23, 5.25], [11.04, 4.42, 4.07], [0.72, 3.91, 1.55]], "Si": [[10.72, 5.68, 5.05], [4.98, 10.74, 1.1], [6.83, 5.99, 10.18], [9.88, 8.04, 3.07], [3.28, 7.26, 1.72], [11.04, 8.36, 8.94], [3.23, 0.19, 3.38], [8.36, 8.08, 8.73], [5.31, 4.53, 6.52], [3.92, 6.87, 10.01], [8.19, 4.21, 5.73], [1.38, 1.77, 10.44], [3.51, 3.12, 4.48], [4.18, 4.53, 1.94], [1.07, 0.61, 7.66], [4.04, 8.65, 4.47], [1.75, 3.21, 6.82], [10.68, 3.77, 2.66], [0.38, 10.14, 4.13], [6.14, 2.51, 0.87], [6.61, 11.03, 7.43]], "Y": [[5.83, 7.7, 7.01], [2.51, 6.23, 7.36], [7.11, 2.67, 8.75], [6.75, 10.32, 3.85], [9.57, 4.06, 10.95], [3.77, 3.61, 9.6], [4.02, 10.94, 8.85], [9.31, 10.32, 6.48], [9.78, 0.12, 10.18], [7.86, 8.75, 0.98]]}}, "density": {"method": "The volume that VASP's r²SCAN+rVV10 gave after the learned potential's quench.", "known_error": "It was 4% from the measured density (root mean square) in 45 oxide glasses and dense films.", "g_per_cm3": 3.3}, "thermal_conductivity": {"method": "Calculated by the harmonic theory of Allen and Feldman, in r²SCAN+rVV10 without spin, by our plane-wave PAW DFT code. That relaxed the cell's atoms again at its volume, to 0.003 eV/Å, and found its force constants by perturbation theory, at 500 eV and Γ. They were interpolated to 4×4×4 wavevectors, with the long-ranged forces of the Born charges. A mode's diffusivity sums its couplings to the others by the heat flux, and we gave that sum's delta function a Gaussian's standard deviation of 1.3 meV, which is four spacings of the lower half of the modes. The modes have Bose–Einstein statistics, and the structure is frozen at every temperature. Anharmonicity, the long free paths of sound waves, any electrons' heat and a film's interfaces are left out.", "known_error": "It usually reads low, and it failed its check on films. For about 55 bulk oxide glasses at room temperature, it gave a median 0.8 of the measured value, and 0.65 to 1.1 for eight in ten. About a quarter of those were measured as diffusivities, which we multiplied by our own heat capacities. For 19 oxide and nitride films the median was 0.8 too, but that range was 0.5 to 1.6, and it predicted the changes between one laboratory's films no better than assuming none. In–Zn and In–Ga–Zn oxides read 0.45 to 0.75, and no oxide of Hf or Zr could be checked. Other temperatures are nearly unchecked, and the cold values can be much lower still, as Si₃N₄'s was at 100 K.", "at_300_k_w_per_m_k": 0.826, "along_x_y_and_z_at_300_k_w_per_m_k": [0.837, 0.804, 0.835], "by_temperature_w_per_m_k": {"100 K": 0.427, "150 K": 0.585, "200 K": 0.693, "250 K": 0.769, "300 K": 0.826, "400 K": 0.902, "500 K": 0.949, "600 K": 0.979}}, "dielectric_response": {"method": "Perturbation theory in r²SCAN+rVV10 by our DFT code, on a shifted 2×2×2 mesh, with the ions' part from the harmonic modes at Γ. One soft mode can dominate that part in a cell.", "known_error": "These weren't themselves checked against measurements. In 356 oxide cells both constants were a median 2% above those of a method in VASP, whose static constant erred by about 25% against measured oxides. That one was 1.6 to 1.8 times too high for five of nine films with much La or Zr, and only 0.4 to 0.6 of the four highest measured constants, those of Nb₂O₅, SrTa₂O₆, LaLuO₃ and a bismuth borate.", "electronic_dielectric_constant": 2.74, "static_dielectric_constant": 8.22, "mean_born_charges_e": {"Al": 2.79, "O": -1.83, "Si": 3.23, "Y": 3.61}}, "run_times": ["r²SCAN+rVV10 relaxation, perturbation theory with a field and Allen–Feldman sums in our DFT code (103 atoms): 608 s on 16 vCPUs (AMD EPYC)."]}